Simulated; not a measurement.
{"title": "The resistivity that dilute W adds to TiSi2 (C49)", "method": "Plane-wave PAW DFT in our DFT code, at 570 eV with a Fermi–Dirac smearing of 0.1 eV. In a small cell of 72 sites, r²SCAN relaxed each defect from one or more shaken starts with no symmetry, and the lowest end was searched for lower electronic and magnetic states in each functional but LAK, which is run without spin, and only where r²SCAN finds no moment. A moment that gains under 0.01 eV is dropped. That form, and up to two within 0.2 eV of it, were then relaxed with their symmetry held in a large cell of 216 sites at the crystal's own lattice, which chose between them. The resistivity is that of a lone defect in the infinite metal, to all orders in the large cell's self-consistent potential (on 3×3×3 k-points), and is averaged over its equivalent sites and orientations. One at.% is one defect for each 100 of the crystal's atoms. PBEsol, RPBE and LAK take the same structure, scaled to their own volume of the crystal. It's the cold, dilute limit, with no phonons, clusters or Kondo effect, and with no spin–orbit coupling unless that is named.", "our tests": "In our r²SCAN tests on about ten symmetric defects in six good metals, a denser mesh or a smearing of 0.04 eV changed the resistivity by at most 2%, and a cell of half the size by at most 4% (or 5% for one very weak scatterer). On 28 impurities' places, about twice as many fresh starts of the same kinds found nothing lower by more than about 0.01 eV, but other kinds of start often did. The functionals' spread is no bound on the error. Where H, B, C, N, O, F, P, S, Cl or Ar stands for a host atom, it was also searched from farther off that site. That found a lower form or pair at about one site in five, as their records say. Other guests had that search only in a few roomy hosts. About 600 of the searched sites also had a wider search in VASP, which led to a still lower form or pair at about 4% of them, so some of the rest probably have one too.", "lab check": "This method passed its lab check on elemental metals. The main method differed from the measured residual resistivities of 67 solutes and vacancies, in 12 elemental metals, by 30% on average, where our limit for passing is 35%. The 6 vacancies were off by a factor of 1.6 on average (5 too high), and the 12 solutes in cobalt by a factor of 1.6 on average (11 too low). The worst was a magnetic solute, too low by a factor of 4.9 in r²SCAN, but within a quarter in three other functionals. The main method differed from 6 less certain values, among them Ru's only two, by a factor of 2.3 on average. We found no measurement for Rh, Ir or a compound.", "host": {"formula": "TiSi2", "structure": "C49", "space group": "Cmcm (63)", "a, b and c in r²SCAN, Å": [3.528, 13.514, 3.565]}, "defects": [{"defect": "W on the Ti site", "the added resistivity in the dilute limit, in µΩ·cm per at.%, as a mean over directions": {"r²SCAN": 24.3, "PBEsol": 21.7, "RPBE": 22.2, "LAK": 24.9}, "the methods' range, as % of their mean": 14, "that resistivity along each axis, in r²SCAN": {"a": 14.0, "b": 44.9, "c": 13.9}, "that resistivity from the small cell, in r²SCAN": {"relaxed": 26.1, "with the host's atoms left on their sites": 27.9, "relaxed, with spin–orbit coupling": 26.6}, "the relaxed defect, in r²SCAN": {"nearest atoms' distances from it, Å (and those of their sites in the perfect crystal)": ["4 Si at 2.59 (2.60)", "2 Si at 2.63 (2.61)", "2 Si at 2.64 (2.61)", "2 Si at 2.90 (2.86)"], "largest move of a host atom, Å": 0.05, "distance from the site's middle, Å": 0.07, "swelling of the crystal at a fixed number of sites, Å³, from the stress": -1.5, "Bader charge, e": 0.27, "host atoms' median Bader charges, e": {"Ti": 1.25}}, "search": {"starts": 1}}, {"defect": "W on the Si site 4c (number 1)", "the added resistivity in the dilute limit, in µΩ·cm per at.%, as a mean over directions": {"r²SCAN": 38.2, "PBEsol": 39.2, "RPBE": 37.4, "LAK": 36.6}, "the methods' range, as % of their mean": 7, "that resistivity along each axis, in r²SCAN": {"a": 29.4, "b": 61.9, "c": 23.4}, "that resistivity from the small cell, in r²SCAN": {"relaxed": 37.4, "with the host's atoms left on their sites": 37.9, "relaxed, with spin–orbit coupling": 37.9}, "the relaxed defect, in r²SCAN": {"nearest atoms' distances from it, Å (and those of their sites in the perfect crystal)": ["2 Si at 2.56 (2.76)", "4 Ti at 2.64 (2.51)", "2 Si at 2.68 (2.71)", "2 Si at 2.71 (2.73)"], "largest move of a host atom, Å": 0.2, "distance from the site's middle, Å": 0.53, "swelling of the crystal at a fixed number of sites, Å³, from the stress": 6.9, "Bader charge, e": -0.23, "host atoms' median Bader charges, e": {"Ti": 1.25}}, "search": {"starts": 1}}, {"defect": "W on the Si site 4c (number 2)", "the added resistivity in the dilute limit, in µΩ·cm per at.%, as a mean over directions": {"r²SCAN": 94.0, "PBEsol": 92.7, "RPBE": 94.6, "LAK": 92.9}, "the methods' range, as % of their mean": 2, "that resistivity along each axis, in r²SCAN": {"a": 65.7, "b": 153.0, "c": 62.8}, "that resistivity from the small cell, in r²SCAN": {"relaxed": 98.3, "with the host's atoms left on their sites": 113.0, "relaxed, with spin–orbit coupling": 97.4}, "the relaxed defect, in r²SCAN": {"nearest atoms' distances from it, Å (and those of their sites in the perfect crystal)": ["4 Si at 2.54 (2.53)", "2 Ti at 2.60 (2.45)", "2 Si at 2.67 (2.89)", "2 Ti at 2.90 (2.89)"], "largest move of a host atom, Å": 0.23, "distance from the site's middle, Å": 0.3, "swelling of the crystal at a fixed number of sites, Å³, from the stress": 7.5, "Bader charge, e": -0.16, "host atoms' median Bader charges, e": {"Ti": 1.25}}, "search": {"starts": 1}}], "where it sits": {"about": "Each place's energy over the lowest one's, in eV, with any host atom that it replaces returned to the crystal. Vibrations are left out, and this doesn't say how much dissolves. The energies depend on the host's chemical potentials, and are given at the two outer bounds, where one of its own point defects costs nothing. A compound that forms a second phase first can stop an eV or more short of either. A functional is left out if those defects lack it, or if in it they would form by themselves. A place that is lowest at both bounds is lowest at any composition, and otherwise these don't settle it.", "at the bound that is rich in Ti": {"on the Ti site": {"r²SCAN": 0.24, "PBEsol": 0.25, "RPBE": 0.27}, "on the Si site 4c (number 1)": {"r²SCAN": 0.0, "PBEsol": 0.0, "RPBE": 0.0}, "on the Si site 4c (number 2)": {"r²SCAN": 0.51, "PBEsol": 0.36, "RPBE": 0.34}}, "at the bound that is rich in Si": {"on the Ti site": {"r²SCAN": 0.0, "PBEsol": 0.0, "RPBE": 0.0}, "on the Si site 4c (number 1)": {"r²SCAN": 3.41, "PBEsol": 3.53, "RPBE": 3.01}, "on the Si site 4c (number 2)": {"r²SCAN": 3.92, "PBEsol": 3.9, "RPBE": 3.36}}, "halfway between those": {"on the Ti site": {"r²SCAN": 0.0, "PBEsol": 0.0, "RPBE": 0.0}, "on the Si site 4c (number 1)": {"r²SCAN": 1.58, "PBEsol": 1.64, "RPBE": 1.37}, "on the Si site 4c (number 2)": {"r²SCAN": 2.1, "PBEsol": 2.0, "RPBE": 1.72}}}, "series": ["The resistivity of W in place of an atom in conductors for wiring", "The resistivity of foreign atoms on the Ti site of TiSi2 (C49)", "The resistivity of foreign atoms on the Si site 4c (number 1) of TiSi2 (C49)", "The resistivity of foreign atoms on the Si site 4c (number 2) of TiSi2 (C49)"], "structures, in r²SCAN": {"crystal": {"primitive vectors, Å": [[3.5275, 0.0, 0.0], [0.0, 0.0, 3.5654], [1.7638, -6.7569, 0.0]], "atoms, Å": ["Ti 1.7638 -5.3624 2.6741", "Ti 3.5275 -1.3945 0.8914", "Si 1.7638 -0.7882 2.6741", "Si 3.5275 -5.9687 0.8914", "Si 3.5275 -3.374 2.6741", "Si 1.7638 -3.3829 0.8914"], "supercell, in primitive vectors": [[-3, -3, 0], [3, -3, 0], [2, 0, 2]]}, "W on the Ti site": {"place in the crystal, Å": [1.764, -5.362, 2.674], "nearest atoms, from there": ["W 0 0.069 0", "Si 1.76 -0.625 1.774", "Si 1.76 -0.625 -1.774", "Si -1.76 -0.625 -1.774", "Si -1.76 -0.625 1.774", "Si 1.777 2.015 0", "Si -1.777 2.015 0", "Si 0 2.003 1.793", "Si 0 2.003 -1.793", "Si -1.764 -2.234 0", "Si 1.764 -2.234 0", "Ti 0 -2.79 -1.775", "Ti 0 -2.79 1.775", "Ti 3.514 0.002 0", "Ti -3.514 0.002 0", "Ti 0 -0.001 3.552", "Ti 0 -0.001 -3.552", "Si 3.527 1.979 -1.785", "Si 3.527 1.979 1.785", "Si -3.527 1.979 -1.785", "Si -3.527 1.979 1.785", "Si -1.765 1.986 -3.563", "Si 1.765 1.986 3.563", "Si 1.765 1.986 -3.563", "Si -1.765 1.986 3.563"]}, "W on the Si site 4c (number 1)": {"place in the crystal, Å": [1.764, -0.788, 2.674], "nearest atoms, from there": ["W 0 -0.53 0", "Si 0 1.39 -1.7", "Si 0 1.39 1.7", "Ti 1.834 -0.582 1.894", "Ti 1.834 -0.582 -1.894", "Ti -1.834 -0.582 -1.894", "Ti -1.834 -0.582 1.894", "Ti -1.776 2.16 0", "Ti 1.776 2.16 0", "Si 1.767 -2.548 0", "Si -1.767 -2.548 0", "Si 0 -2.555 1.799", "Si 0 -2.555 -1.799", "Si 3.513 0.034 0", "Si -3.513 0.034 0", "Si 0 0.022 3.622", "Si 0 0.022 -3.622", "Si 0 4.128 0", "Si 3.53 1.586 -1.796", "Si 3.53 1.586 1.796", "Si -3.53 1.586 1.796", "Si -3.53 1.586 -1.796", "Ti -1.758 2.173 3.566", "Ti 1.758 2.173 -3.566", "Ti 1.758 2.173 3.566", "Ti -1.758 2.173 -3.566", "Ti 0 -4.565 0"]}, "W on the Si site 4c (number 2)": {"place in the crystal, Å": [3.528, -3.374, 2.674], "nearest atoms, from there": ["W 0 0.301 0", "Si 1.765 -0.028 -1.799", "Si 1.765 -0.028 1.799", "Si -1.765 -0.028 1.799", "Si -1.765 -0.028 -1.799", "Ti 1.795 -1.971 0", "Ti -1.795 -1.971 0", "Ti 0 2 1.965", "Ti 0 2 -1.965", "Si 1.665 2.383 0", "Si -1.665 2.383 0", "Si 0 -2.433 1.773", "Si 0 -2.433 -1.773", "Si 3.544 0.01 0", "Si -3.544 0.01 0", "Si 0 -0.026 3.623", "Si 0 -0.026 -3.623", "Si 0 -4.074 0", "Ti 3.553 1.981 -1.795", "Ti 3.553 1.981 1.795", "Ti -3.553 1.981 -1.795", "Ti -3.553 1.981 1.795", "Ti 1.774 -1.997 3.601", "Ti -1.774 -1.997 3.601", "Ti -1.774 -1.997 -3.601", "Ti 1.774 -1.997 -3.601"]}}, "run_times": ["r²SCAN relaxation of the perfect crystal in our DFT code (6 atoms): 19 s on 8 vCPUs (AMD EPYC).", "r²SCAN relaxations from several starts, without symmetry, in our DFT code, 3 runs (72 atoms): 562 to 810 s each on 16 vCPUs (Intel Xeon, Intel Xeon 6975P-C).", "r²SCAN search for lower electronic states in our DFT code, 3 runs (72 atoms): 557 to 658 s each on 16 vCPUs (Intel Xeon, Intel Xeon 6975P-C).", "PBEsol stresses of the perfect crystal, for its volume, in our DFT code (6 atoms): 44 s on 8 vCPUs (AMD EPYC).", "PBEsol search for lower electronic states in our DFT code, 3 runs (72 atoms): 191 to 241 s each on 16 vCPUs (Intel Xeon, Intel Xeon 6975P-C).", "RPBE stresses of the perfect crystal, for its volume, in our DFT code (6 atoms): 44 s on 8 vCPUs (AMD EPYC).", "RPBE search for lower electronic states in our DFT code, 3 runs (72 atoms): 165 to 289 s each on 16 vCPUs (AMD EPYC, Intel Xeon 6975P-C).", "r²SCAN relaxation in our DFT code, 3 runs (216 atoms): 202 to 419 s each on 16 vCPUs (AMD EPYC, Intel Xeon).", "r²SCAN residual resistivity in our DFT code, 9 runs (72 to 216 atoms): 132 to 770 s each on 16 vCPUs (AMD EPYC, AMD EPYC 9755, AMD EPYC 9R45, Intel Xeon, Intel Xeon 6975P-C).", "PBEsol residual resistivity in our DFT code, 3 runs (216 atoms): 505 to 864 s each on 16 vCPUs (Intel Xeon, Intel Xeon 6975P-C).", "RPBE residual resistivity in our DFT code, 3 runs (216 atoms): 323 to 672 s each on 16 vCPUs (AMD EPYC, AMD EPYC 9755, Intel Xeon 6975P-C).", "LAK stresses of the perfect crystal, for its volume, in our DFT code (6 atoms): 48 s on 8 vCPUs (AMD EPYC).", "LAK residual resistivity in our DFT code, 3 runs (216 atoms): 296 to 1,118 s each on 16 vCPUs (AMD EPYC 9755, AMD EPYC 9R45, Intel Xeon).", "r²SCAN+SOC residual resistivity in our DFT code, 3 runs (72 atoms): 465 to 1,157 s each on 16 vCPUs (AMD EPYC, Intel Xeon 6975P-C).", "r²SCAN single point on the perfect supercell in our DFT code, 2 runs (72 to 216 atoms): 15 to 43 s each on 16 vCPUs (AMD EPYC).", "PBEsol single point on the perfect supercell in our DFT code (216 atoms): 36 s on 16 vCPUs (AMD EPYC).", "RPBE single point on the perfect supercell in our DFT code (216 atoms): 34 s on 16 vCPUs (AMD EPYC).", "r²SCAN stresses of the perfect crystal, for its volume, in our DFT code (6 atoms): 57 s on 8 vCPUs (AMD EPYC)."]}